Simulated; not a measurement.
{"property": "core-level binding energies and their shifts (XPS)", "surface": "hydroxylated monoclinic ZrO₂(-111), with 4.5 bridging OH per nm²", "species": "SiMe2(NMe2)2 (bis(dimethylamino)dimethylsilane), adsorbed whole. 2 of its N are each bonded to 1 Zr of the surface. Within the slab 1 Zr–O bond opened.", "structure_from": "r²SCAN+rVV10 in our DFT code relaxed it, after a search with a learned potential. It's the lowest structure found in which the adsorbate stays whole, and its reactions, which may lead lower, weren't searched for. In that functional it lies at -1.59 eV from the clean slab and the free adsorbate.", "series": ["Core levels after adsorption of SiMe2(NMe2)2 on hydroxylated crystalline oxides, changing the oxide", "Core levels after adsorption of SiMe2(NMe2)2 on monoclinic ZrO₂(-111), changing how the surface is ended"], "slab": "The slab was cut from the bulk crystal, with 3 trilayers, of which the lowest is held. Water was split on it, at places that were sought with the learned potential PET-MAD and ranked in r²SCAN+rVV10. Its back has the same ending, which is held too. Here its cell has 30 H, 78 O, 36 Zr, Si, 6 C and 2 N in all, on 1.33 nm², which makes 0.75 of the added species per nm². Every OH bridges two Zr, whereas half of those on the like face of HfO₂ are terminal, so the two differ in their sites as well as their cation.", "definition": "A binding energy is the energy that takes one electron out of that atom's core shell, with the other electrons relaxed and the nuclei held, as in the main line of an X-ray photoelectron spectrum (XPS). It counts from the clean face's vacuum level, with the substrate's own lines held where they are on the clean face, as spectra are aligned in practice. A measured spectrum counts from the sample's Fermi level, and so lies several eV lower, so it's the distances between the lines here, the substrate's included, that compare with one. A shift is this line less the other, so that a positive one is a higher binding energy. Its initial-state part is the change in the depth of the shell's Kohn–Sham level without a hole, and its final-state part is the rest, which is negative where the hole is better screened. Satellites, multiplets and vibrations are left out.", "method": "Plane-wave PAW DFT in VASP 6.6.1, in r²SCAN, HSE06 and PBEsol, all on that one structure, with a cutoff of 450 eV, real-space projectors, Gaussian smearing of 0.05 eV, the Γ point, and the Coulomb kernel cut off across the vacuum. The PAW files are H, O, Zr_sv, Si_GW, C and N_GW. Each energy is the difference of two self-consistent total energies, with and without the hole (ΔSCF). The hole is spherical and has no spin, and the rest of the core is frozen. The runs have no spin. The electron leaves the slab. Our own classical correction turns the thin slab, with a hole in every cell, into a thick solid with one hole. It treats the hole as a charge in a layered dielectric (after Komsa and Pasquarello, Phys. Rev. Lett. 110, 095505, 2013), whose permittivity is the slab's own answer to a field in r²SCAN. With a hole the bands' fillings are held, with few or no empty bands, so VASP's warnings of too few bands and of their order are expected. The energy is minimised until a step gains under 3 meV, or for at most 16 steps (twice, if those still gain over 30), in PBEsol from the ground state's orbitals, and then in each other functional from the last one's. That aims at the state which grows out of the ground state, though where the hole pulls an empty level down, electrons can drift into it. Charges are Bader's, from critic2, and count the hole's own. They're only a rough guide to a shift, since a hole makes its atom's basin swell, and the border between two atoms of one element moves easily. So a species' gain of Bader electrons overstates what the hole draws from the slab, most of all where its atom is bonded to the surface. A bond here is a distance within about 0.4 Å of the sum of two covalent radii.", "scale": "The calculation gives only differences, so each functional is made to match one measured line of each element, which no shift depends on: Si 2p3/2 at 107.1 eV in SiH4 gas (our estimate from the 107.3 eV that Ozaki et al., 2016 give for Si 2p, which we take for the doublet's centre); N 1s at 405.52 eV in NH3 gas (as given by Jana and Herbert, 2023); C 1s at 290.84 eV in CH4 gas (as given by Wang and Chong, 2025); Zr 3d5/2 at 178.8 eV from the Fermi level in zirconium (as given by the X-Ray Data Booklet), with HSE06 made to match r²SCAN on ZrCl4 gas instead; O 1s at 539.9 eV in H2O gas (as given by Ozaki et al., 2016). ", "known_errors": "Our lab check was on OH, water and small molecules on oxides, half of them on TiO₂. r²SCAN missed 14 measured shifts between two lines of one element in one sample by 0.30 eV on average, or 11% of their mean size (HSE06 by 0.31 eV and PBEsol by 0.29 eV), and by 1.1 at most, and had the right sign in 14 of the 14 of 0.2 eV or more. It missed 4 distances between lines of unlike elements by 0.34 eV on average, or 0.16% (HSE06 by 0.26 eV and PBEsol by 0.53 eV), and by 0.5 at most. That met our own marks. It had no case like this one, with such a species on this sort of substrate, so these values' errors may be larger. A transition metal's own line in a compound is less sure: r²SCAN missed 6 measured shifts of Ti, Cr, Fe and Co between gases by 0.45 eV on average, or 18% (HSE06 by 0.30 eV). The scale of Zr is set in a metallic crystal, and carries over to other materials less well. On such scales r²SCAN's binding energies of gases were off from measurements by -0.1 to +0.1 eV for Sn, -1.2 to -0.3 eV for Ti, -1.1 to -0.3 eV for Cr, +0.3 to +0.4 eV for Fe and +0.2 to +0.9 eV for Co (at most 0.3%), and no other element was tested. A distance between such a line and another element's has that error too, and shifts between like compounds should be surer. On the molecules by which we chose the PAW files, r²SCAN's shifts differed on average from those of all-electron PySCF, whose whole core relaxes, by 0.18 eV for Si (7%; 6 molecules; 0.11 eV in the final-state part alone), 0.04 eV for N (1%; 8 molecules; 0.02 eV in the final-state part alone), 0.05 eV for C (1%; 10 molecules; 0.03 eV in the final-state part alone), 0.05 eV for Zr (2%; 4 molecules; 0.05 eV in the final-state part alone) and 0.03 eV for O (2%; 8 molecules; 0.05 eV in the final-state part alone). In tests on a few insulators and semiconductors, a line moved by 0.03 eV on average and 0.16 at most with the holes twice as far apart, at the same coverage (21 holes, in PBEsol); by 0.03 eV on average and 0.10 at most with a thicker slab (9 holes, in PBEsol); by 0.01 eV on average and 0.08 at most with a finer k-mesh (15 holes, in PBEsol); by 0.03 eV on average and 0.13 at most with a cutoff of 600 eV and exact projectors (9 holes, in r²SCAN). Between our thin slabs of one compound, the distance of the substrate's own lines from each other varies by up to about 0.4 eV (0.7 in SrTiO₃). No shift of a surface species from a free molecule was checked against measurements, and such a one also has the error of the face's vacuum level. The lines are for this coverage, and include the field of the species in the other cells. In three PBEsol tests outside metals, a quarter of the coverage moved a line by 0.14 to 0.37 eV, or 14 to 27% of the species' change to the vacuum level. A line also depends on its structure: bonds 0.02 Å shorter moved one molecule's Hf 4f by 0.22 eV.", "substrate": {"about": "Its own lines are of a hole on one atom near the clean slab's middle, which is only 5 Å under its outermost atoms, moved by their initial-state shifts to the mean of that element's atoms there.", "binding_energy_eV": {"Zr 3d5/2": {"r²SCAN": 186.1, "HSE06": 186.12, "PBEsol": 185.78}, "O 1s": {"r²SCAN": 534.66, "HSE06": 534.63, "PBEsol": 534.83}}, "standard_deviation_of_those_atoms'_levels_in_r²SCAN_eV": {"Zr": 0.05, "O": 0.22}, "electronic_permittivity_in_the_slab's_middle_in_r²SCAN": 4.9, "change_of_the_vacuum_level_from_the_clean_face's_in_r²SCAN_eV": -0.66}, "lines": [{"line": "Si 2p3/2", "atom": "Si1", "which_is": "Si in SiMe2(NMe2)2, bonded to 2 N and 2 C", "atoms_like_it_with_itself": 1, "bond_lengths_ang": {"N": [1.79, 1.8], "C": [1.86, 1.88]}, "height_over_the_clean_face's_outermost_heavy_atom_ang": 1.9, "binding_energy_eV": {"r²SCAN": 106.34, "HSE06": 106.4, "PBEsol": 106.28}, "shifts": [{"from": "free SiMe2(NMe2)2's Si bonded to 2 N and 2 C", "eV": {"r²SCAN": 0.4, "HSE06": 0.43, "PBEsol": 0.37}, "initial-state_part_in_r²SCAN_eV": 1.52, "final-state_part_in_r²SCAN_eV": -1.12}], "in_r²SCAN": {"bader_charge_without_and_with_the_hole_e": [2.9, 2.27], "species'_gain_of_bader_electrons_with_the_hole": 0.14, "correction_for_the_hole's_images_already_included_eV": 2.78}}, {"line": "N 1s", "atom": "N2", "which_is": "N in SiMe2(NMe2)2, bonded to 2 C and Si, and to Zr of the surface", "atoms_like_it_with_itself": 2, "bond_lengths_ang": {"C": [1.49, 1.49], "Si": [1.79], "surface Zr": [2.61]}, "height_over_the_clean_face's_outermost_heavy_atom_ang": 1.1, "binding_energy_eV": {"r²SCAN": 403.9, "HSE06": 403.98, "PBEsol": 404.02}, "shifts": [{"from": "free SiMe2(NMe2)2's N bonded to 2 C and Si", "eV": {"r²SCAN": 0.24, "HSE06": 0.3, "PBEsol": 0.2}, "initial-state_part_in_r²SCAN_eV": 1.59, "final-state_part_in_r²SCAN_eV": -1.35}], "in_r²SCAN": {"bader_charge_without_and_with_the_hole_e": [-1.49, -1.31], "species'_gain_of_bader_electrons_with_the_hole": 0.14, "range_of_the_like_atoms'_initial-state_shifts_from_this_one_eV": [0.0, 0.24], "correction_for_the_hole's_images_already_included_eV": 2.69}}, {"line": "C 1s", "atom": "C3", "which_is": "C in SiMe2(NMe2)2, bonded to 3 H and N", "atoms_like_it_with_itself": 4, "bond_lengths_ang": {"H": [1.09, 1.09, 1.1], "N": [1.49]}, "height_over_the_clean_face's_outermost_heavy_atom_ang": 1.6, "binding_energy_eV": {"r²SCAN": 290.38, "HSE06": 290.41, "PBEsol": 290.33}, "shifts": [{"from": "free SiMe2(NMe2)2's C bonded to 3 H and N", "eV": {"r²SCAN": -0.66, "HSE06": -0.64, "PBEsol": -0.69}, "initial-state_part_in_r²SCAN_eV": 0.59, "final-state_part_in_r²SCAN_eV": -1.25}], "in_r²SCAN": {"bader_charge_without_and_with_the_hole_e": [0.23, -0.8], "species'_gain_of_bader_electrons_with_the_hole": 0.12, "range_of_the_like_atoms'_initial-state_shifts_from_this_one_eV": [-0.07, 0.3], "correction_for_the_hole's_images_already_included_eV": 2.71}}, {"line": "C 1s", "atom": "C4", "which_is": "C in SiMe2(NMe2)2, bonded to 3 H and Si", "atoms_like_it_with_itself": 2, "bond_lengths_ang": {"H": [1.09, 1.09, 1.09], "Si": [1.88]}, "height_over_the_clean_face's_outermost_heavy_atom_ang": 3.7, "binding_energy_eV": {"r²SCAN": 289.64, "HSE06": 289.68, "PBEsol": 289.66}, "shifts": [{"from": "free SiMe2(NMe2)2's C bonded to 3 H and Si", "eV": {"r²SCAN": 0.06, "HSE06": 0.08, "PBEsol": 0.03}, "initial-state_part_in_r²SCAN_eV": 0.98, "final-state_part_in_r²SCAN_eV": -0.92}], "in_r²SCAN": {"bader_charge_without_and_with_the_hole_e": [-0.68, -1.4], "species'_gain_of_bader_electrons_with_the_hole": 0.12, "correction_for_the_hole's_images_already_included_eV": 3.0}}, {"line": "Zr 3d5/2", "atom": "Zr5", "which_is": "surface Zr bonded to 6 O, and to N of the species", "atoms_like_it_with_itself": 1, "bond_lengths_ang": {"O": [2.04, 2.05, 2.11, 2.11, 2.23, 2.37], "species N": [2.61]}, "height_over_the_clean_face's_outermost_heavy_atom_ang": -1.5, "binding_energy_eV": {"r²SCAN": 185.96, "HSE06": 185.98, "PBEsol": 185.64}, "shifts": [{"from": "the substrate's own line", "eV": {"r²SCAN": -0.15, "HSE06": -0.15, "PBEsol": -0.14}, "initial-state_part_in_r²SCAN_eV": -0.19, "final-state_part_in_r²SCAN_eV": 0.04}], "in_r²SCAN": {"bader_charge_without_and_with_the_hole_e": [2.64, 2.69], "correction_for_the_hole's_images_already_included_eV": 2.35}}, {"line": "Zr 3d5/2", "atom": "Zr6", "which_is": "surface Zr bonded to 6 O, and to N of the species", "atoms_like_it_with_itself": 1, "bond_lengths_ang": {"O": [2.04, 2.14, 2.15, 2.19, 2.23, 2.23], "species N": [2.59]}, "height_over_the_clean_face's_outermost_heavy_atom_ang": -1.3, "binding_energy_eV": {"r²SCAN": 186.33, "HSE06": 186.38, "PBEsol": 185.98}, "shifts": [{"from": "the substrate's own line", "eV": {"r²SCAN": 0.22, "HSE06": 0.26, "PBEsol": 0.2}, "initial-state_part_in_r²SCAN_eV": 0.24, "final-state_part_in_r²SCAN_eV": -0.02}], "in_r²SCAN": {"bader_charge_without_and_with_the_hole_e": [2.65, 2.67], "correction_for_the_hole's_images_already_included_eV": 2.37}}, {"line": "O 1s", "atom": "O7", "which_is": "surface O bonded to H and Zr", "atoms_like_it_with_itself": 1, "bond_lengths_ang": {"H": [0.96], "Zr": [2.09]}, "hydrogen_bonds": ["accepted from O, 1.71 Å from the H"], "height_over_the_clean_face's_outermost_heavy_atom_ang": 0.3, "binding_energy_eV": {"r²SCAN": 535.38, "HSE06": 535.34, "PBEsol": 535.46}, "shifts": [{"from": "the substrate's own line", "eV": {"r²SCAN": 0.72, "HSE06": 0.71, "PBEsol": 0.63}, "initial-state_part_in_r²SCAN_eV": -0.26, "final-state_part_in_r²SCAN_eV": 0.98}], "in_r²SCAN": {"bader_charge_without_and_with_the_hole_e": [-1.3, -0.8], "correction_for_the_hole's_images_already_included_eV": 2.47}}], "agreement_of_the_functionals": {"shifts_whose_sign_they_agree_on": 6, "shifts_whose_sign_they_disagree_on": 0, "other_shifts_within_0.1_eV_of_zero_in_one_or_more": 1, "their_mean_span": "0.06 eV, or 17% of the shifts' mean size"}, "clean_face's_top_atoms'_binding_energies_in_r²SCAN_eV": ["O bonded to H and 2 Zr, 0.0 Å deep: 535.68", "O bonded to H and 2 Zr, 0.3 Å deep: 536.22", "Zr bonded to 7 O, 1.2 Å deep: 186.55", "O bonded to 3 Zr, 1.2 Å deep: 534.07", "Zr bonded to 6 O, 1.7 Å deep: 185.88", "O bonded to 4 Zr, 2.6 Å deep: 534.58", "Zr bonded to 7 O, 2.0 Å deep: 186.24", "O bonded to 3 Zr, 1.8 Å deep: 534.34", "O bonded to 3 Zr, 2.8 Å deep: 534.17"], "structure": {"about": "In Å, with z along the outward normal. The atoms with lines are numbered, and the rest of the species and the slab's nearest atoms follow.", "cell_ang": [[11.97, 0.0, 0.0], [-4.981, 11.115, 0.0], [0.0, 0.0, 25.0]], "atoms": ["Si1 0.00 0.00 0.00", "N2 -0.29 1.56 -0.84", "C3 0.76 2.51 -0.38", "C4 -0.55 0.20 1.78", "Zr5 -0.29 1.66 -3.45", "Zr6 -0.49 -1.74 -3.21", "O7 -3.78 -4.01 -1.64", "C 1.83 -0.38 0.07", "H 2.28 0.25 0.84", "H 2.00 -1.41 0.37", "H 2.37 -0.17 -0.85", "H -0.20 -0.65 2.37", "H -1.63 0.28 1.92", "H -0.10 1.09 2.22", "C -0.54 -2.65 0.05", "N -0.90 -1.41 -0.67", "C -2.36 -1.22 -0.48", "H 0.52 -2.87 -0.04", "H -0.83 -2.60 1.10", "H -1.07 -3.48 -0.42", "H -2.91 -2.02 -0.99", "H -2.69 -0.27 -0.87", "H -2.62 -1.29 0.58", "C -1.61 2.18 -0.53", "H 1.74 2.11 -0.60", "H 0.69 2.70 0.70", "H 0.64 3.45 -0.91", "H -2.42 1.66 -1.04", "H -1.59 3.21 -0.86", "H -1.81 2.18 0.55", "H -2.94 -4.19 -1.21", "H -4.61 -5.49 -1.90", "H 3.50 2.42 -1.58", "O 0.55 -2.50 -4.79", "O -0.71 3.64 -3.20", "O -0.32 1.32 -5.47", "Zr -3.55 -3.31 -3.60", "O 1.72 2.30 -3.56", "O -1.58 0.07 -2.93", "O -1.42 -3.66 -2.93", "O 0.99 -0.13 -3.13", "H 1.82 -2.07 -1.81", "O -2.32 -1.73 -4.48", "O 1.28 -2.73 -2.26", "O -5.14 -6.25 -2.26", "O -1.89 5.27 -1.94", "O -2.48 2.14 -4.22", "H -4.91 0.20 -1.79", "O -4.56 1.01 -2.18", "O 3.89 1.61 -1.92", "O -5.55 -3.87 -3.57", "Zr 2.92 0.52 -3.67", "O -4.61 -1.46 -3.35", "H -2.34 6.04 -1.58"]}, "run_times": ["the ground state of a slab in VASP, in PBEsol and then r²SCAN and then HSE06, with its answer to a field (153 atoms): 3,997 s on 16 vCPUs (Intel Xeon).", "a core hole of a slab in VASP, in PBEsol and then r²SCAN and then HSE06, 7 runs (153 atoms): 1,767 to 3,677 s each on 16 vCPUs (AMD EPYC, Intel Xeon)."]}